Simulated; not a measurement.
{"formula": "Nb2Pd8As", "space_group": "Immm", "property": "Bader charges", "method": {"name": "r²SCAN, with Bader's analysis of the density", "program": "our DFT code", "known_error": "In our tests on over 100 crystals, our DFT code's and VASP's mean charges of an element differed by 0.01 e in the median, and by about 0.3 e at most, in perchlorates, where our DFT code's match a calculation with all the electrons."}, "notes": ["Sites are numbered by element in the order of the structure's list, and are given only where an element's atoms differ by 0.05 e or more.", "A Bader charge is not an oxidation state: in a salt it's usually smaller, and in an alloy it also counts how the atoms share the space.", "Our own script averages the atoms' charges, and gives any maximum of the density on a bond between two like atoms of a non-metal or metalloid to those atoms.", "Electrons between the atoms, as in an electride, count as an atom's unless the density has a maximum there."], "structure": {"cell": {"a": 4.578, "b": 5.622, "c": 13.518}, "sites": [["Nb", "4i", 0, 0, 0.1907], ["Pd", "4g", 0, 0.2477, 0], ["Pd", "4j", 0.5, 0, 0.3096], ["Pd", "8l", 0, 0.2616, 0.3636], ["As", "2c", 0.5, 0.5, 0]], "relaxed_in": "r²SCAN", "starting_structure": "a calculated one from the Alexandria database"}, "values": {"mean_charges_e": {"Nb": 1.5, "Pd": -0.4, "As": 0.18}, "charges_of_unlike_sites_e": {"Pd1": -0.26, "Pd2": -0.49, "Pd3": -0.42}, "mean_basin_volumes_Å3": {"Nb": 13.1, "Pd": 16.7, "As": 13.9}}, "ground_state": {"method": "r²SCAN", "program": "our DFT code", "energy_above_hull_meV_per_atom": 87, "magnetic_order": "none"}, "run_times": {"this_property": ["Our DFT code, r²SCAN single point with Bader charges (11 atoms, 540 k-points): 65 s on 4 vCPUs (Intel Xeon)."]}}